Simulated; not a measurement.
{"formula": "Sb2S3", "space_group": "Pnma", "property": "barrier to an ion's migration", "of": {"ion": "S", "charge": -2, "mechanism": "vacancy", "path": "the easiest"}, "method": {"name": "HSE06 in a supercell, on paths from nudged elastic bands in the learned potential PET-MAD", "program": "Our DFT code, with UPET 0.3.1 and ASE 3.30 for the paths", "known_error": "In our tests on 21 barriers of charged defects in insulators, nearly all of them vacancies, HSE06 missed the measured one by 0.16 eV on average and was too low in 17, where r²SCAN missed by 0.13 eV."}, "notes": ["The barrier is the least energy, above the lowest form of one isolated vacancy, at which the hops that were found join into an endless path. The energy to make the vacancy, its binding to other defects, and zero-point motion are left out.", "The potential's own values come from structures that the learned potential PET-MAD relaxed and DFT didn't. The potential was trained on r²SCAN, and has no notion of charge.", "HSE06 samples the supercell's whole zone with one special k-point.", "An element's sites are numbered in the order in which the structure lists them.", "Fixed settings of the search for hops, unless a run says otherwise: BFGS relaxes the defect's forms to 0.015 eV/Å or for 150 steps, whichever comes first. A band starts with 5 to 9 images between its ends, and has springs of 1 eV/Å² and the improved tangent. FIRE moves it to 0.3 eV/Å or for 25 steps, and then, with its top image climbing and looser limits for the others, to 0.04 eV/Å or for 80 steps. A band that passes a resting place is split there. A top image that hasn't settled is then moved on its own, by BFGS. A hop is given up if its ends relax to other places, if over 0.12 eV/Å is left on its top image, or if an atom jumps over 2.2 Å between images. In a larger cell BFGS relaxes each form and saddle to 0.01 eV/Å or for 110 steps, with a saddle kept from moving along its band. Any band still running 120 minutes into the search is stopped, and so is any relaxation at 180 minutes.", "Fixed settings of DFT's correction of a hop: it takes up to 10 quasi-Newton steps, which start from the potential's force constants and move no atom over 0.2 Å. They end once the next is predicted to change the energy by under 0.02 eV, or 0.06 after the last that is allowed, and that change is added. A saddle whose first forces reach 0.15 eV/Å (rms) is also tested by a step off it, if any step is left. HSE06 takes its own such steps after the semilocal functional's, from that one's geometry and force constants wherever it has settled the cell.", "The values leave out spin–orbit coupling.", "The remaining notes are on the crystal's structure and ground state.", "The gap in r²SCAN+rVV10 is typically 20 to 30% too narrow, by our tests."], "caution": "Some of these results are doubtful; see the notes after them.", "values": {"barrier_eV": 0.65, "path_crosses_the_crystal": "along b", "hops_calculated_in_DFT": [{"between": "S2 and S3", "length_Å": 3.51, "saddle_above_the_lowest_form_eV": 0.65}, {"between": "S2 and S1", "length_Å": 3.58, "saddle_above_the_lowest_form_eV": 0.91}, {"between": "S1 and S1", "length_Å": 3.54, "saddle_above_the_lowest_form_eV": 0.95}, {"between": "S3 and S3", "length_Å": 3.84, "direction": "along b", "saddle_above_the_lowest_form_eV": 1.73}], "energy_above_the_lowest_form_eV": {"S2": 0.0, "S3": 0.08, "S1": 0.91}, "neighbours_of_the_moving_ion": {"at_the_limiting_saddle": "1 Sb at 2.39 Å, 1 more Sb at 2.85 Å and 4 S at 3.09 to 3.58 Å", "nearest_other_atom_there": "Sb at 3.17 Å", "nearest_Sb_there_had_they_not_moved": "1.88 Å", "nearest_Sb_when_it_is_on_its_lattice_site": "2 at 2.54 Å"}, "by_the_learned_potential_alone": {"barrier_without_size_correction_eV": 0.67, "energies_along_the_limiting_hop_without_size_correction_eV": [0.05, 0.33, 0.67, 0.49, 0.27, 0.1, 0.0], "limiting_hop_bows_by_Å": 0.2}}, "structure": {"cell": {"a": 11.479, "b": 3.842, "c": 11.215}, "sites": [["Sb", "4c", 0.0289, 0.25, 0.1732], ["Sb", "4c", 0.3526, 0.25, 0.965], ["S", "4c", 0.0496, 0.25, 0.6223], ["S", "4c", 0.2045, 0.25, 0.3091], ["S", "4c", 0.376, 0.25, 0.5608]], "relaxed_in": "r²SCAN+rVV10", "starting_structure": "a calculated one from the Materials Project"}, "ground_state": {"method": "r²SCAN+rVV10", "program": "our DFT code", "energy_above_hull_meV_per_atom": 0, "magnetic_order": "none"}, "notes_on_the_results": {"notes": ["The supercell has 60 atoms and repeats every 11.2 Å, with the crystal's lattice held. The vacancy is made by removing S²⁻, against a uniform background charge, so no polaron goes with it. The lattice is r²SCAN+rVV10's, and HSE06's own could give another barrier. Nothing is added to HSE06 for the dispersion forces that the ground state's method has. The potential has no notion of charge, so its own energies may be those of another charge.", "As the potential relaxes it in this supercell, without DFT, the vacancy is lowest at S3. It is 0.03 eV higher at S2 and 0.33 eV higher at S1.", "The barrier isn't corrected for the strain between the defect and its periodic copies, which is often worth 0.1 eV. The potential's correction, from a cell of 240 atoms (19.8 Å), wasn't applied, since the potential is too far from HSE06 here. By a sum over point charges, the charge's interaction with its copies makes the barrier too high by about 0.5 eV divided by the static permittivity, which wasn't calculated.", "For comparison, r²SCAN+rVV10 by our DFT code puts the limiting saddle 0.67 eV above the same form of the vacancy, in the same supercell, where HSE06 has 0.65.", "On the vacancy as r²SCAN+rVV10 had relaxed it, HSE06 found forces of 0.20 eV/Å (rms), and took 1 step, which moved atoms by up to 0.05 Å. On the saddle as r²SCAN+rVV10 had relaxed it, HSE06 found forces of 0.21 eV/Å (rms), and took 1 step, which moved atoms by up to 0.07 Å.", "To the potential this lattice is squeezed, with a mean pressure of 1.0 GPa, which can shift its own values.", "In the supercell the potential has 0.67 eV for the saddle that limits its own easiest path, and on the same structures, with no atom moved, a second potential, PET-OMat, has 0.59 eV.", "The search follows a limited number of forms and hops, and can miss a lower path. Of 13 candidate hops, 8 were followed to a saddle.", "The remaining notes are on the crystal's structure and ground state.", "The crystal's relaxation began in space group Pmn2_1 with 20 atoms in the primitive cell, and ended within 0.03 Å of the higher symmetry of space group Pnma.", "Only estimates put some other structures of this formula higher, so one may still be lower. They rest partly on a stored DFT result in ABINIT's r²SCAN, shifted by a fit to the scale of our DFT code's r²SCAN+rVV10, and partly on a structure that a learned potential relaxed, and DFT didn't."]}, "run_times": {"this_property": ["Our DFT code, HSE06 single point, 36 runs: from 17 s (20 atoms, 12 k-points) to 69 s (59 atoms, 1 k-point, charged cell) on 16 vCPUs (AMD EPYC), summing to 33 min.", "The learned potential PET-MAD, relaxations and nudged elastic bands for a vacancy's hops (59 atoms, at least 8 paths, minima and saddles relaxed again with 239 atoms): 5.2 min on 16 vCPUs (AMD EPYC).", "The learned potential PET-MAD, finite-difference Hessian to precondition DFT's steps, 7 runs (59 atoms): 30 to 40 s each on 4 vCPUs (AMD EPYC), summing to 4.1 min.", "Our DFT code, r²SCAN+rVV10 single point, 29 runs (59 atoms, 1 k-point, charged cell): 15 to 27 s each on 4 vCPUs, summing to 11 min.", "Together these used 11 vCPU-hours."]}}